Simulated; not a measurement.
{"property": "adsorption energy", "adsorbate": "PH3", "adsorbate_name": "phosphine", "adsorbate_formula": "H3P", "surface": "α-quartz SiO₂(10-10) with 7.6 vicinal silanols per nm²", "series": ["Adsorption of the hydrides of Si, P, S and Cl on α-quartz SiO₂(10-10) with 7.6 vicinal silanols per nm², changing the element", "Adsorption of PH3 on hydroxylated SiO₂, changing its form and face"], "definition": "The energy of the slab with one adsorbate, less those of the relaxed clean slab and the free adsorbate, so that a negative one means binding. It has no zero-point, thermal or spin–orbit term.", "method": "Plane-wave PAW DFT, with a dipole correction and Gaussian smearing of 0.01 eV, extrapolated to none. r²SCAN+rVV10 relaxed the slabs at a cutoff of 570 eV with the Γ point. rev-vdW-DF2, RPBE-D3, HSE06-D3 and ωB97M-V are self-consistent single points on those structures, at 510 eV (570 for ωB97M-V). D3 is the dftd3 library's, with zero damping for RPBE and Becke–Johnson damping for HSE06. The free adsorbate is in a box, at Γ. The DFT code's cutoffs are the middle of a smooth edge, and its single points have its search for lower electronic states. The slab's runs have no spin, and that with the adsorbate was tested for a magnetic state.", "slab": "The slab was cut from the bulk crystal, with six planes of Si. Its lowest layers are held at the bulk's places, and their cut bonds are capped with OH. Its top was annealed with the learned potential PET-MAD-S 1.6, and r²SCAN+rVV10 then chose among several forms. Its cell has 30 Si, 70 O and 20 H, and one adsorbate on one side, which is 0.76 per nm².", "search": "The learned potential PET-MAD with D3 proposed poses from 80 starts and 48 further moves. DFT took a few steps in 10 trials, and went on to relax 4. The search was for the whole molecule, and didn't look for its reactions, whose products may lie much lower. Starts were put in contact, so a barrier may lie between the gas and a structure here.", "known_errors": "Against 14 measured energies of small molecules on hydroxylated silica, r²SCAN+rVV10 failed our check. It missed them by 0.51 eV on average (95% of their mean), mostly binding too strongly, and changes between like cases by 0.30 eV (326%). The other methods' errors in the energies were 83% in rev-vdW-DF2, 78% in RPBE-D3, 101% in HSE06-D3 and 93% in ωB97M-V. All but one of those cases set a powder against the best site of a small patch of glass, which has deep hollows and strained Si. They leave out additions across a Si–O bond, by a rule made after the first results. On quartz, the one crystal, r²SCAN+rVV10's error was 5%. None of those adsorbates had P. In 76 adsorptions of molecules on silicon and, less often, its oxide and nitride, mostly weak ones, the mean differences from our values corrected to CCSD(T) were 8% (0.05 eV) for r²SCAN+rVV10, 10% for rev-vdW-DF2, 12% for ωB97M-V, 15% for RPBE-D3 and 17% for HSE06-D3. In 70 random cases, two searches that were at least as thorough as this one differed by over 0.05 eV in five (by up to 1.2 eV, or about 50%), and in a sixth only one of them found a minimum with the molecule whole. So a lower structure is missed in a few per cent or more. In 25 cases, 1.3 to 2 times the area moved the energy by 0.02 eV on average (1%), and 0.19 at most. In 27 cases on nine crystalline faces, a slab half as thick again moved it by 0.01 eV on average (1%) and 0.08 at most, but on rutile TiO₂(110) the thickness moved it by up to 0.3 eV (12%).", "adsorption_energy_eV": {"r²SCAN+rVV10": -0.32, "rev-vdW-DF2": -0.29, "RPBE-D3": -0.27, "HSE06-D3": -0.37, "ωB97M-V": -0.3}, "agreement": "The 5 functionals agree on the sign. They span 0.10 eV, or 31% of r²SCAN+rVV10's value.", "in_r²SCAN+rVV10": {"geometry": {"about": "A bond here is a distance within 0.4 Å of the sum of two covalent radii, or 0.3 Å with H.", "binding": "No atom of it is within bonding distance of the surface, and it has no ordinary hydrogen bond.", "pair_that_comes_nearest_to_a_bond_ang": {"adsorbate P to surface H": 2.27}, "height_of_its_lowest_P_over_the_outermost_O_ang": 2.16, "its_most_changed_bonds_free_and_adsorbed_ang": {"P–H": [[1.419, 1.412], [1.419, 1.413], [1.419, 1.414]]}, "largest_move_in_the_slab_but_for_H_ang": {"O": 0.28}, "shortest_distance_to_its_periodic_images_ang": 9.62}, "parts_of_the_energy_eV": {"straining_the_slab": 0.12, "straining_the_adsorbate": 0.02, "joining_the_two_in_those_shapes": -0.46}, "rVV10's_term_within_the_whole_eV": -0.13, "bader_charges_e": {"net_on_the_adsorbate's_atoms": 0.07}, "dipole_of_the_free_adsorbate_debye": 0.64, "shift_of_the_vacuum_level_on_adsorption_eV": -0.4, "vibrations": {"about": "Harmonic and unscaled. The slab is fixed. Modes against the surface are rough, and those under 100 cm⁻¹ aren't listed.", "free_per_cm": [2404, 2403, 2392, 1132, 1132, 1000], "adsorbed_per_cm": [2448, 2439, 2422, 1122, 1121, 987, 250, 212, 119, 104], "change_of_zero_point_energy_on_adsorption_eV": 0.05}, "structure": {"about": "In Å, from the slab's nearest atom, with z along the outward normal.", "cell_ang": [[11.121, 0.0, 0.0], [0.937, 11.766, 0.0], [0.0, 0.0, 26.0]], "adsorbate": ["P -1.07 1.16 1.62", "H -1.86 0.42 2.53", "H -0.50 2.02 2.60", "H -2.09 2.05 1.24"], "nearest_atoms_of_the_slab": ["H 0.00 0.00 0.00", "O -3.92 1.97 -0.73", "H -3.41 0.34 -0.43", "O -3.03 -0.56 -0.36", "O 0.49 -0.43 -0.74", "H -4.85 2.08 -0.48", "O -1.71 2.62 -1.99", "O -0.12 4.16 -0.36", "Si -3.29 2.90 -1.92", "Si -0.25 3.29 -1.72", "H -0.55 5.04 -0.36", "O 0.80 2.07 -1.51"]}}, "orbital_levels_from_the_vacuum_eV": {"about": "A thin slab's edges differ from a thick crystal's, and may be those of either face. An empty level within 1.2 eV of the vacuum is left out.", "r²SCAN+rVV10": {"clean_slab_over_the_whole_zone": {"highest_filled": -8.49, "lowest_empty": -2.05}, "free_adsorbate": {"highest_filled": -6.95}, "with_the_adsorbate_on_the_mesh": {"highest_filled": -7.34, "lowest_empty": -1.65, "shares_of_those_on_the_adsorbate": [0.76, 0.01]}}, "HSE06": {"clean_slab_over_the_whole_zone": {"highest_filled": -9.4, "lowest_empty": -1.85}, "free_adsorbate": {"highest_filled": -7.51}, "with_the_adsorbate_on_the_mesh": {"highest_filled": -7.88, "lowest_empty": -1.46, "shares_of_those_on_the_adsorbate": [0.79, 0.01]}}}, "runs_below": "They are those on the slab with its adsorbate, and any that ran out of memory. The references' had like inputs, and are left out with their warnings. The first steps were stopped after six on purpose, which the DFT code can call a failure.", "run_times": ["search for poses with the learned potential PET-MAD-S 1.6.0 and D3 (124 atoms): 1,359 s on 16 vCPUs (Intel Xeon).", "r²SCAN+rVV10 first steps from several poses in the DFT code, 3 runs (124 atoms): 167 to 350 s each on 8 vCPUs (AMD EPYC, Intel Xeon).", "r²SCAN+rVV10 relaxation, 4 runs (124 atoms): 25 to 106 s each on 8 vCPUs (AMD EPYC, Intel Xeon).", "r²SCAN+rVV10 forces at displaced structures, for vibrations, in the DFT code (124 atoms): 994 s on 8 vCPUs (Intel Xeon).", "r²SCAN+rVV10 single point (124 atoms): 105 s on 8 vCPUs (AMD EPYC).", "rev-vdW-DF2 and RPBE single points (124 atoms): 21 s on 8 vCPUs (AMD EPYC).", "HSE06 single point (124 atoms): 207 s on 8 vCPUs (AMD EPYC).", "ωB97M-V single point (124 atoms): 516 s on 8 vCPUs (AMD EPYC)."]}